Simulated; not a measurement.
{"formula": "K2NaGaP2", "space_group": "Ibam", "property": "lattice thermal conductivity", "of": {"temperature_K": 300}, "method": {"name": "the phonons' Boltzmann equation with three-phonon, four-phonon and isotope scattering, and wave-like tunnelling between branches, on forces from r²SCAN+rVV10", "program": "The DFT code, phono3py 4.13 and FourPhonon 1.3, with our own scripts for the force constants", "known_error": "In our test of r²SCAN near 300 K on 44 crystals that are bonded in three dimensions, it lay typically 13% above single crystals' measured values and 50% above polycrystals', and one in ten was off by a factor of 2."}, "notes": ["The conductivity is a mean over directions, for the perfect lattice as it is at 0 K, whether or not that survives to this temperature.", "The force constants were fitted to the forces in 118 randomly displaced supercells, with Born charges found by perturbation theory with r²SCAN.", "The strongest bonds set the cubic forces' share, which says little of a loosely held atom.", "The carriers' medians are weighted by the heat that each mode carries, and that of the free path needn't be the product of the other two. These medians follow whichever modes still carry the heat, so more scattering can raise them.", "The carriers' speed along a direction is only its part that way, and the figures that name no direction are of the mean.", "Branches are counted from the lowest at each wavevector.", "The phonons' mesh has 810 wavevectors, and a listed mode's share of the heat is that of all its equivalent wavevectors together. The modes nearest Γ also stand for the longer waves that the mesh misses, so their shares, and those of the lowest frequencies, depend on the mesh.", "Tunnelling between branches is in the conductivity, and is left out of the shares of the heat and of the medians.", "Wavevectors q are in the reciprocal axes of the conventional cell. After ≡ comes the shortest equivalent one.", "The remaining notes are on the crystal's structure and ground state.", "The gap in r²SCAN+rVV10 is typically 20 to 30% too narrow, by our tests."], "values": {"conductivity_W_per_m_K": 2.6, "conductivity_by_axis_W_per_m_K": {"a": 2.5, "b": 1.7, "c": 3.6}, "isotopically_pure_conductivity_W_per_m_K": 2.6, "conductivity_in_100_nm_grains_W_per_m_K": 2.0, "conductivity_by_axis_within_one_100_nm_grain_W_per_m_K": {"a": 1.9, "b": 1.2, "c": 2.9}, "frequency_below_which_heat_is_carried_in_100_nm_grains_cm-1": {"50%": 60, "90%": 148}, "percent_of_heat_by_the_lowest_three_branches_in_100_nm_grains": 66, "lattice_thermal_diffusivity_mm2_per_s": 1.7, "isochoric_heat_capacity_MJ_per_m3_K": 1.56, "heat_carriers": {"median_free_path_nm": 25, "median_speed_km_per_s": 2.3, "median_lifetime_ps": 8.5, "percent_of_heat_capacity_that_carries_half_the_heat": 1.4}, "heat_carriers_along_the_best_direction": {"median_speed_km_per_s": 1.9, "median_lifetime_ps": 7.2, "percent_of_heat_capacity_that_carries_half_the_heat": 1.3}, "heat_carriers_along_the_worst_direction": {"median_speed_km_per_s": 1.5, "median_lifetime_ps": 11, "percent_of_heat_capacity_that_carries_half_the_heat": 0.43}, "frequency_below_which_heat_is_carried_cm-1": {"50%": 50, "90%": 133}, "percent_of_heat_by_frequency_cm-1": {"0 to 20": 12, "20 to 40": 24, "40 to 60": 25, "60 to 80": 12, "80 to 100": 6, "100 to 120": 7, "120 to 140": 5, "140 to 160": 2, "160 to 180": 1, "180 to 200": 1, "over 200": 4}, "percent_of_heat_by_branch": {"1": 25, "2": 26, "3": 23, "4": 1, "5": 1, "6": 1, "7 to 36": 23}, "modes_that_carry_the_most_heat": [{"branch": 3, "at": "q = (1/9, 1/5, 1/9)", "equivalent_wavevectors": 8, "frequency_cm-1": 43, "speed_km_per_s": 4.5, "lifetime_ps": 13, "percent_of_heat": 2.1}, {"branch": 3, "at": "q = (0, 0, 1/9)", "equivalent_wavevectors": 2, "frequency_cm-1": 30, "speed_km_per_s": 5.0, "lifetime_ps": 25, "percent_of_heat": 1.8}, {"branch": 2, "at": "q = (0, 1/5, 0)", "equivalent_wavevectors": 2, "frequency_cm-1": 11, "speed_km_per_s": 2.3, "lifetime_ps": 160, "percent_of_heat": 1.7}, {"branch": 3, "at": "q = (0, 1/5, 1/9)", "equivalent_wavevectors": 4, "frequency_cm-1": 34, "speed_km_per_s": 4.6, "lifetime_ps": 18, "percent_of_heat": 1.7}, {"branch": 3, "at": "q = (1/9, 0, 1/9)", "equivalent_wavevectors": 4, "frequency_cm-1": 39, "speed_km_per_s": 4.6, "lifetime_ps": 17, "percent_of_heat": 1.7}, {"branch": 3, "at": "q = (1/9, 1/5, 0)", "equivalent_wavevectors": 4, "frequency_cm-1": 31, "speed_km_per_s": 4.1, "lifetime_ps": 22, "percent_of_heat": 1.6}, {"branch": 1, "at": "q = (1/9, 0, 0)", "equivalent_wavevectors": 2, "frequency_cm-1": 14, "speed_km_per_s": 2.5, "lifetime_ps": 92, "percent_of_heat": 1.6}, {"branch": 3, "at": "q = (0, 1/5, 0)", "equivalent_wavevectors": 2, "frequency_cm-1": 20, "speed_km_per_s": 4.3, "lifetime_ps": 38, "percent_of_heat": 1.5}], "heat_capacity_weighted_anharmonic_linewidth_percent_of_frequency": 1.9, "cubic_forces_at_classical_thermal_displacements_percent_of_harmonic": 24, "four_phonon_percent_of_heat_carrying_phonons_scattering": 9, "tunnelling_percent_of_conductivity": 6}, "structure": {"cell": {"a": 6.54, "b": 14.387, "c": 6.35}, "sites": [["K", "8j", 0.2407, 0.1741, 0], ["Na", "4a", 0, 0, 0.25], ["Ga", "4b", 0.5, 0, 0.25], ["P", "8j", 0.2, 0.4075, 0]], "relaxed_in": "r²SCAN+rVV10", "starting_structure": "a measured one from the Crystallography Open Database"}, "ground_state": {"method": "r²SCAN+rVV10", "program": "dft", "energy_above_hull_meV_per_atom": 0, "magnetic_order": "none"}, "notes_on_the_results": {"notes": ["The conductivity would be 10% higher without four-phonon scattering, and 1% lower in the relaxation-time approximation.", "Our own correction for the longest sound waves, which phono3py's mesh samples poorly, gives 10% of the conductivity.", "The grains' walls are taken to scatter every phonon. The conductivity in grains includes 0.16 W/(m K) of tunnelling, which was calculated again with the walls' scattering added to the modes' widths. The values by axis within one grain include tunnelling.", "Tunnelling isn't calculated again for the mean values without four-phonon scattering and with one isotope of each element, but is held at 0.16 W/(m K).", "By the fitted force constants, the lowest optical mode at Γ is 87 cm⁻¹, moving the atoms mostly along c, with 100% of its kinetic energy on K; and the lowest mode of the waves that double the cell, at the zone-boundary point q = (0, 0, 1) ≡ (0, 1, 0), is 38 cm⁻¹, moving the atoms mostly along c, with 40% of its kinetic energy on Ga, 31% on P, 18% on K and 12% on Na. Under 40 cm⁻¹ the fit can be off by tens of cm⁻¹, and can hide a weak instability. A mode can be low because its atoms are heavy, so these shares needn't show which atom is held most loosely.", "A separate calculation of its harmonic spectrum, by frozen waves, found no imaginary mode at its own wavevectors."]}, "run_times": {"this_property": ["Drawing of randomly displaced supercells: 2 s on 4 vCPUs (Intel Xeon).", "r²SCAN+rVV10 single point, 122 runs: from 7 s (36 atoms, 2×2×2 k-mesh) to 23 s (60 atoms, 2×2×2 k-mesh) on 16 vCPUs, summing to 24 min.", "r²SCAN DFPT permittivity and Born charges with their ground state (12 atoms, 48 k-points, further k-points of its own for the field's response): 33 s on 16 vCPUs (AMD EPYC).", "phono3py and FourPhonon, phonon Boltzmann transport with three-phonon scattering and randomly sampled four-phonon processes, after a fit of force constants to given forces (12 atoms, 810 three-phonon q-points): 4.6 min on 16 vCPUs (AMD EPYC).", "Together these used 7.8 vCPU-hours."]}}